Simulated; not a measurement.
{"formula": "HfPd3", "space_group": "P6_3/mmc", "property": "relaxed structure and ground state", "method": {"name": "r²SCAN+rVV10", "program": "dft", "spin_orbit_shift_from": {"band gap": "r²SCAN+rVV10+SOC", "formation energy": "r²SCAN+rVV10+SOC"}, "in_general": "The crystal is relaxed with density functional theory in a plane-wave PAW code, using r²SCAN+rVV10, with spin. That is r²SCAN, a meta-GGA functional, with the nonlocal rVV10 term for dispersion forces. DFT starts from a learned potential's guess (PET-MAD or PET-OMat) where that lies near the starting structure, and from the starting structure too where the guess goes far. A few collinear magnetic orders are tried wherever a moment survives, and the relaxation keeps the starting symmetry unless such an order lowers it. All this is at 0 K, for perfectly ordered crystals, without zero-point energy, spin–orbit coupling or a Hubbard U.", "caveats": ["In tests, the formation energies of hafnium's oxides and nitrides differed by up to 0.07 eV per atom between programs that used the same functional."]}, "structure": {"cell": {"a": 5.598, "c": 9.19}, "sites": [["Hf", "2a", 0, 0, 0], ["Hf", "2c", "1/3", "2/3", 0.25], ["Pd", "6g", 0.5, 0, 0], ["Pd", "6h", 0.8308, 0.6616, 0.25]], "relaxed_in": "r²SCAN+rVV10", "starting_structure": "a measured one from the Crystallography Open Database", "before_relaxation": {"space_group": "P6_3/mmc", "cell": {"a": 5.595, "c": 9.192}, "sites": [["Hf", "2a", 0, 0, 0], ["Hf", "2c", "1/3", "2/3", 0.25], ["Pd", "6g", 0.5, 0, 0], ["Pd", "6h", 0.833, 0.666, 0.25]]}}, "values": {"volume_Å3_per_atom": 15.59, "density_g_per_cm3": 13.26, "formation_energy_eV_per_atom": -0.893, "cohesive_energy_eV_per_atom": 5.9, "band_gap_eV": 0.0, "formation_energy_with_spin_orbit_eV_per_atom": -0.893, "band_gap_with_spin_orbit_eV": 0.0, "magnetic_order": "none"}, "measured": ["Measured at an unlisted temperature: a = 5.595 Å and c = 9.192 Å (Transactions of the Metallurgical Society of AIME 215, 976, 1959; COD 1523506). The relaxed volume is 0.1% larger. In the measured cell, the relaxed fractional coordinates put every atom within 0.03 Å of its measured place."], "notes_on_the_results": {"notes": ["Relaxed HfPd₃: space group P6_3/mmc, 16 atoms in the primitive cell, 15.59 Å³ per atom, 13.26 g/cm³", "Neighbours: Hf1 has 12 Pd (6 at 2.80 and 6 at 2.82 Å) [cuboctahedron]. Hf2 has 12 Pd (6 at 2.80 and 6 at 2.81 Å) [anticuboctahedron]. Pd1 has 4 Hf (2 at 2.80 and 2 at 2.81 Å) and 8 Pd at 2.80 Å [cuboctahedron]. Pd2 has 8 Pd (2 at 2.76, 4 at 2.80 and 2 at 2.84 Å) and 4 Hf (2 at 2.80 and 2 at 2.82 Å) [anticuboctahedron]. The shortest Hf–Hf distance is 3.97 Å.", "Formation energy: −0.893 eV per atom, from hcp Hf (space group P6_3/mmc) and fcc Pd (space group Fm-3m, ferromagnetic in r²SCAN+rVV10, unlike the real metal; the moments lower it by about 10 meV per atom).", "Magnetism: no moments. No lower state came from starting with parallel spins.", "Band gap (r²SCAN+rVV10): none, so it is a metal. Its electrons could fill whole bands, but these overlap the next by at least 1.11 eV. The density of states at the Fermi level, averaged over about 0.1 eV, is 0.15 per eV per atom.", "In r²SCAN+rVV10 it is a metal with spin–orbit coupling and without it. The coupling hardly changes the density of states at the Fermi level, though the value then rounds to 0.14.", "In r²SCAN+rVV10 the coupling hardly changes the formation energy."]}, "run_times": {"this_calculation": ["r²SCAN+rVV10 single point, 2 runs (16 atoms): 20 s (48 k-points, spin-polarised) and 20 s (196 k-points, light settings) on 4 vCPUs (Intel Xeon).", "r²SCAN+rVV10 single point, 3 runs (16 atoms): from 8 s (196 k-points, spin-polarised, light settings) to 30 s (486 k-points) on 16 vCPUs (Intel Xeon), summing to 50 s.", "r²SCAN+rVV10 relaxation (16 atoms, 196 k-points, 5 steps): 13 s on 16 vCPUs (Intel Xeon).", "r²SCAN+rVV10 single point with band energies (16 atoms, 245 k-points, bands at 90 k-points): 14 s on 16 vCPUs (Intel Xeon).", "r²SCAN+rVV10 single point with density of states (16 atoms, 108 k-points, 864-point k-mesh for the density of states): 10 s on 16 vCPUs (Intel Xeon).", "r²SCAN+rVV10+SOC single point with density of states (16 atoms, 108 k-points, 864-point k-mesh for the density of states): 2.2 min on 16 vCPUs (Intel Xeon).", "Together these used 61 vCPU-minutes."]}}